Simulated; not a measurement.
{"formula": "C12H22O4", "space_group": "P-1", "property": "relaxed structure and formation energy", "method": {"name": "r²SCAN+rVV10", "program": "dft", "known_error": "On molecular and organic crystals with hydrogen in our tests, none with a Hubbard U, it put 14 formation energies 0.1 eV per atom below their measured enthalpies, and made volumes 5% too small, on average. Its competing phases and elements may have used any of our builds. Put on one zero, their energies agreed within 0.13 meV per atom in nine of ten, but about one magnetic run in fifty ended in another state."}, "notes": ["The hull is built from a list of measured and predicted phases of these elements, in the same method. Most of those were relaxed by a learned potential and then loosely by DFT, which in a few left the potential's cell as it was.", "The formation energy leaves out zero-point energy, which matters with so much hydrogen.", "The cohesive energy is relative to free atoms, and not to free molecules.", "An organic compound can lie far above the hull and still keep, since its bonds change only over high barriers.", "The groups are judged by their atoms' distances, and leave out bonds to metals.", "A label such as C1 counts that element's sites, in the structure's order.", "The formation energy is relative to graphite, H₂ molecules and O₂ molecules.", "Our list of phases has no other structure of this formula, so none was compared.", "In a crystal of molecules, the gap in r²SCAN+rVV10 was typically 35 to 45% narrower than by G₀W₀ in our tests."], "values": {"formation_energy_eV_per_atom": -0.307, "energy_above_hull_meV_per_atom": 148, "cohesive_energy_eV_per_atom": 4.39, "band_gap_eV": 5.68, "gap_is_direct": true, "least_direct_gap_eV": 5.68, "density_g_per_cm3": 1.32, "volume_Å3_per_atom": 7.63, "magnetic_order": "none", "covalent_groups_of_non_metals_per_formula_unit": {"C12H22O4": 1}, "dimensions_of_bonding": 0, "is_polar": false, "nearest_neighbours_Å": {"C–H": 1.09, "C–O": 1.41}, "neighbours": {"C1 and C4": "3 H at 1.09 Å and 1 C at 1.51 to 1.52 Å", "C2 and C10": "3 H at 1.09 to 1.10 Å and 1 O at 1.42 Å", "C3 and C6": "2 O at 1.41 to 1.42 Å and 2 C at 1.51 to 1.56 Å", "C5, C7, C8 and C12": "2 H at 1.09 to 1.10 Å (106 to 107° apart) and 2 C at 1.51 to 1.53 Å (C–C–C 110 to 111°)", "C9 and C11": "1 H at 1.10 Å, 1 O at 1.43 Å and 2 C at 1.51 Å", "H1, H2, H3, H4, H5, H6, H7, H8, H9, H10, H11, H12, H13, H14, H15, H16, H17, H18, H19, H20, H21 and H22": "1 C at 1.09 to 1.10 Å", "O1, O2, O3 and O4": "2 C at 1.41 to 1.43 Å (112 to 115° apart)"}, "lowest_mixture_of_other_formulas": [{"formula": "CH4", "space_group": "I-43m", "share_of_atoms": 0.461, "formation_energy_eV_per_atom": -0.258, "structure_is_from": "the Materials Project"}, {"formula": "H2O", "space_group": "R-3", "share_of_atoms": 0.316, "formation_energy_eV_per_atom": -1.067, "structure_is_from": "the Materials Project"}, {"formula": "C", "share_of_atoms": 0.224}], "energy_above_that_mixture_meV_per_atom": 148}, "structure": {"cell": {"a": 7.984, "b": 9.381, "c": 9.328, "alpha": 68.2, "beta": 68.79, "gamma": 67.62}, "sites": [["C", "2i", -0.0047, 0.3184, 0.4674], ["C", "2i", 0.0699, 0.8261, 0.723], ["C", "2i", 0.1422, 0.2619, 0.3273], ["C", "2i", 0.1829, 0.5298, 0.128], ["C", "2i", 0.2085, 0.1052, 0.8569], ["C", "2i", 0.2758, 0.3706, 0.2295], ["C", "2i", 0.3111, 0.933, 0.9315], ["C", "2i", 0.3428, 0.2089, 0.7679], ["C", "2i", 0.3954, 0.0349, 0.2769], ["C", "2i", 0.4468, 0.4948, 0.2883], ["C", "2i", 0.4703, 0.8636, 0.8048], ["C", "2i", 0.4929, 0.865, 0.3556], ["H", "2i", -0.0214, 0.0569, 0.3576], ["H", "2i", 0.0632, 0.3288, 0.5437], ["H", "2i", 0.0837, 0.7688, 0.4631], ["H", "2i", 0.0896, 0.8426, 0.8248], ["H", "2i", 0.1014, 0.5657, 0.573], ["H", "2i", 0.0725, 0.6019, 0.2042], ["H", "2i", 0.0984, 0.1565, 0.9498], ["H", "2i", 0.205, 0.7607, 0.6594], ["H", "2i", 0.1226, 0.5114, 0.051], ["H", "2i", 0.1404, 0.1052, 0.7737], ["H", "2i", 0.2153, 0.8584, 0.992], ["H", "2i", 0.2685, 0.3292, 0.7084], ["H", "2i", 0.2878, 0.5933, 0.0543], ["H", "2i", 0.3698, 0.9301, 0.0223], ["H", "2i", 0.3365, 0.0365, 0.1864], ["H", "2i", 0.3935, 0.2234, 0.855], ["H", "2i", 0.3625, 0.6201, 0.2601], ["H", "2i", 0.3923, 0.7947, 0.4126], ["H", "2i", 0.4158, 0.8597, 0.7141], ["H", "2i", 0.4411, 0.5268, 0.818], ["H", "2i", 0.4556, 0.1351, 0.5504], ["H", "2i", 0.508, 0.4732, 0.3844], ["O", "2i", 0.063, 0.2621, 0.2138], ["O", "2i", 0.2452, 0.1042, 0.3947], ["O", "2i", 0.3351, 0.3882, 0.3463], ["O", "2i", 0.4318, 0.2956, 0.1212]], "relaxed_in": "r²SCAN+rVV10", "before_relaxation": {"source": "a measured one from the Crystallography Open Database", "space_group": "P-1", "cell": {"a": 8.297, "b": 9.43, "c": 9.648, "alpha": 68.79, "beta": 67.62, "gamma": 67.56}, "sites": [["C", "2i", 0.001, 0.3134, 0.4601], ["C", "2i", 0.0362, 0.8518, 0.7292], ["C", "2i", 0.1489, 0.2535, 0.3252], ["C", "2i", 0.1901, 0.5168, 0.1304], ["C", "2i", 0.2127, 0.1104, 0.8457], ["C", "2i", 0.2782, 0.3619, 0.23], ["C", "2i", 0.3102, 0.9412, 0.9205], ["C", "2i", 0.3423, 0.2134, 0.7611], ["C", "2i", 0.3999, 0.028, 0.2789], ["C", "2i", 0.4465, 0.4812, 0.2889], ["C", "2i", 0.4714, 0.8702, 0.7995], ["C", "2i", 0.4924, 0.8618, 0.3573], ["H", "2i", 0.009, 0.046, 0.332], ["H", "2i", 0.054, 0.324, 0.528], ["H", "2i", 0.07, 0.763, 0.481], ["H", "2i", 0.071, 0.844, 0.818], ["H", "2i", 0.08, 0.582, 0.577], ["H", "2i", 0.091, 0.584, 0.197], ["H", "2i", 0.11, 0.16, 0.927], ["H", "2i", 0.142, 0.808, 0.658], ["H", "2i", 0.147, 0.497, 0.062], ["H", "2i", 0.162, 0.108, 0.766], ["H", "2i", 0.227, 0.874, 0.969], ["H", "2i", 0.278, 0.321, 0.709], ["H", "2i", 0.282, 0.575, 0.068], ["H", "2i", 0.352, 0.939, 0.004], ["H", "2i", 0.355, 0.0238, 0.1959], ["H", "2i", 0.381, 0.228, 0.84], ["H", "2i", 0.386, 0.592, 0.252], ["H", "2i", 0.407, 0.798, 0.405], ["H", "2i", 0.431, 0.8631, 0.7171], ["H", "2i", 0.448, 0.552, 0.793], ["H", "2i", 0.469, 0.135, 0.56], ["H", "2i", 0.477, 0.478, 0.375], ["O", "2i", 0.0783, 0.2492, 0.2148], ["O", "2i", 0.247, 0.0986, 0.392], ["O", "2i", 0.3273, 0.3844, 0.3446], ["O", "2i", 0.4347, 0.2858, 0.1261]]}}, "measured": ["Measured at 180 K: a = 8.297 Å, b = 9.430 Å, c = 9.648 Å, α = 68.79°, β = 67.62° and γ = 67.56° (Weinig et al., Acta Crystallographica C, 2000; COD 2010949). The relaxed volume is 7.1% smaller. In the measured cell, the relaxed fractional coordinates put every atom but H within 0.30 Å of its measured place, and every H within 0.55 Å. A measured place of H is often rough, above all where it was found with X-rays, which hardly see H and put it too near the atom that it is bonded to."], "notes_on_the_results": {"notes": ["DFT reaches this structure both by itself and after a learned potential has taken the relaxation's first steps. No distortion of lower symmetry was looked for, except any that an order of spins or orbitals brings, so the crystal may be unstable against one.", "Its volume ends 7% smaller than in the measured structure from which it began. The calculation leaves out thermal and zero-point expansion.", "The strongest bonds, judged by their lengths, form separate C₁₂H₂₂O₄ groups, and the shortest contact between those is H–H at 2.01 Å. Between atoms other than H it is C–O at 3.26 Å.", "No moments survive from a start with parallel spins.", "The band gap is direct, at Γ."]}, "run_times": {"relaxation_and_ground_state": ["The learned potential PET-MAD, first guess at the structure, which DFT may not use (76 atoms): 53 s on 4 vCPUs (AMD EPYC).", "r²SCAN+rVV10 single point, 2 runs (76 atoms, 3×3×3 k-mesh, spin-polarised): 23 to 36 s each on 16 vCPUs (Intel Xeon).", "r²SCAN+rVV10 relaxation, 3 runs (76 atoms): from 21 s (12 k-points, 10 steps) to 40 s (80 k-points, 2 steps) on 16 vCPUs, summing to 85 s.", "r²SCAN+rVV10 single point with band energies, 2 runs (76 atoms, 3×3×3 k-mesh): 11 s (bands at 8 k-points) and 58 s (bands at 93 k-points) on 16 vCPUs.", "Together these used 60 vCPU-minutes."]}}